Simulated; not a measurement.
{"formula": "Fe2N", "space_group": "P-31m", "property": "optical response and colour of a metal", "method": {"name": "r²SCAN", "program": "dft", "known_error": "In our tests on 21 metals, its reflectance near 633 nm missed the measured one by 4 percentage points in the median, but by 19 to 28 in copper, TiN and AuAl₂, and in an earlier test by 38 in VN."}, "notes": ["The spectrum is that of independent particles, without local fields or spin–orbit coupling. The free electrons' damping isn't calculated, but taken as 0.1 eV. The transitions between bands are smeared by 0.1 eV, and their lifetimes, which would smooth peaks and dips, are left out.", "A reflectance is a flat surface's at normal incidence, and the colour is that of its mirror reflection in daylight. They and ε are means over polarisations. The film is free-standing and has that mean ε, and the sunlight is AM1.5G. The sphere is far smaller than the wavelength, and a value for a range is a mean over photon energy.", "These are the figures of the magnetic order that is given, and can change much with that order. The plasma energy and colour can be far off if the moments are false. Its magnetic order, with its orbitals, has less symmetry than the structure, and so adds to any difference between polarisations. Domains, or warmth, would average that part out.", "The lowest plasmon is taken as the first energy at which ε₁ rises through zero with an ε₂ under 2, or under 5 if that zero is sharp. The strongest peak of energy loss can lie far higher. Over 8 eV ε₁ often grazes zero, so the plasmon can be many eV wide, and another zero could have counted. Its energy hasn't been tested against measurement.", "The remaining notes are on the crystal's structure and ground state.", "r²SCAN can give a metal moments that are too large, or that the real one lacks, and can choose the wrong order."], "caution": "The crystal's structure or ground state is in some doubt; see the notes after the results.", "values": {"unscreened_plasma_energy_of_free_electrons_eV": 2.71, "polarisation_of_plasmon_and_onset": "along c", "lowest_plasmon_eV": 12.0, "interband_onset_eV": null, "reflectance_percent": {"450 nm": 48, "550 nm": 50, "633 nm": 51, "650 nm": 51}, "permittivity_at_633_nm": {"ε1": 1.5, "ε2": 18}, "interband_ε2": {"0.5 eV": 52, "0.75 eV": 38, "1 eV": 34, "1.25 eV": 29, "1.5 eV": 22, "2 eV": 18, "3 eV": 13, "5 eV": 7.2}, "colour_CIELAB": {"L*": 76, "a*": 0, "b*": 2, "C*": 2}, "sunlight_absorbed_by_an_opaque_piece_percent": 46, "daylight_through_a_10_nm_film_percent": 26, "width_of_hyperbolic_range_eV": null, "absorption_of_a_small_sphere_in_water_um2_per_um3": {"400 to 700 nm": 16, "700 to 1350 nm": 5.4}, "mean_interband_ε2_from_800_to_2500_nm": 34}, "structure": {"cell": {"a": 4.902, "c": 4.362}, "sites": [["Fe", "6k", 0.3426, 0, 0.2384], ["N", "1a", 0, 0, 0], ["N", "2d", "1/3", "2/3", 0.5]], "relaxed_in": "r²SCAN", "starting_structure": "a calculated one from the Materials Project"}, "ground_state": {"method": "r²SCAN", "program": "dft", "energy_above_hull_meV_per_atom": 108, "magnetic_order": "ferrimagnetic", "kind_of_order_is_decided_in_this_method": false}, "notes_on_the_results": {"notes": ["The free electrons' plasma energy is 2.71 eV (2.5 across c and 3.0 along c). The plasmon is given for light polarised along c, where the crystal conducts best. That polarisation's ε₁ first rises through zero at 0.54 eV, but with an ε₂ of 56 that is too damped to count as a plasmon. The lowest zero that is sharp, or has little loss, is the plasmon at 12.00 eV.", "For light polarised along c, the ε₂ of the transitions between bands is already over 1 at 0.3 eV, the lowest energy that is looked at, so no onset is given. A clear window, in which it stays under 1 just above the plasmon, is looked for only where the plasmon lies under 5 eV.", "At 633 nm, by axis, ε is 3.6 + 17i across c and −2.7 + 20i along c. Depending on the polarisation, the reflectance runs from 45 to 58%, a contrast of 13 points.", "The absorption of a small sphere of it in water has no strong, clear peak between 0.5 and 5 eV, but rises to 64 μm² per μm³ by 5 eV. The sphere's plasmon needs ε₁ near −3.5 and a small ε₂.", "From 1.16 eV to 3.99 eV, ε₁ is negative for one polarisation and positive for another, and that is the widest of several such stretches. But to count as hyperbolic it has to be larger in size than ε₂ in both, and no such range is 0.05 eV wide. Within that stretch it comes nearest at 1.80 eV, where ε is 3.6 + 18i across c and −1.8 + 23i along c.", "The order of its spins splits polarisations that the structure makes alike, so its contrast between polarisations and any hyperbolic range may owe something to that order, and aren't given as values.", "The remaining notes are on the crystal's structure and ground state.", "The magnetic order is undecided, since the lowest states are too close to rank with confidence.", "In its magnetic order, a distortion strains the crystal by up to 2.9% and shifts atoms by up to 0.07 Å, which is averaged out in the structure that is given."]}, "run_times": {"this_property": ["r²SCAN single point with independent-particle optics (9 atoms, 1,200 k-points, 62 empty bands, spin-polarised): 17 min on 16 vCPUs (AMD EPYC)."]}}